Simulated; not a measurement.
{"title": "HF breaking the Si–Si back bond of (*Si)₃Si(CH₃), on Si(111), with one H on each top Si atom", "sort": "cleavage of a back bond", "process": "chemical etching, by neutral molecules or atoms in a vacuum, with no ions, light or solvent", "equation": "(*Si)₃Si(CH₃) + HF(g) → (*Si)₂SiF(CH₃) + *SiH", "notation": "A star marks an atom that is bound to the rest of the solid, a dot a dangling bond, and (g) one molecule or atom in the gas.", "surface": "Si(111), with one H on each top Si atom. On the reacting Si atom, CH₃ took the place of H.", "molecules": ["HF, hydrogen fluoride"], "series": [{"series": "A molecule breaks one of a surface atom's bonds (the proton's relay: none; the surface: Si(111), with one H on each top Si atom; the site: 1; the bond: to *Si (a back bond); the atom's end groups: (CH₃); the atom's bonds to the solid: 3)", "what_changes": "the etchant", "here": "HF"}, {"series": "A molecule breaks one of a surface atom's bonds (the etchant: HF; the proton's relay: none; the surface: Si(111), with one H on each top Si atom; the site: 1; the bond: to *Si (a back bond); the atom's bonds to the solid: 3)", "what_changes": "the atom's end groups", "here": "(CH₃)"}, {"series": "A molecule breaks one of a surface atom's bonds (the etchant: HF; the proton's relay: none; the atom's end groups: (CH₃); the atom's bonds to the solid: 3; the kind of bond: one to the solid)", "what_changes": "the surface and its site", "here": "Si(111), with one H on each top Si atom; site 1; (*Si)₃Si(CH₃); bond to *Si (a back bond)"}], "method": {"slab": "The slab was cut from the bulk crystal, with 3 bilayers and an H-capped back. The lowest bilayer and its H are held. For this record DFT relaxed all but the 27 held atoms of the slab's 75 (Si₅₄CH₂₀), in a periodic cell of 11.53 by 11.53 Å at 120° (1.15 nm²) that is 25 Å high. The cell's sides and the held atoms' places were set beforehand, with our DFT code, another plane-wave PAW code.", "dft": "Plane-wave PAW DFT in VASP 6.6.1, with a cutoff of 500 eV, a 2×2 mesh of k-points shifted from Γ by 0.5 and 0.5 of a step, Gaussian smearing of 0.01 eV and a dipole correction. Each gas is one molecule in a box, at the same cutoff. The PAW datasets are VASP's C_GW_new, F_GW_new, H_GW and Si, whose projectors are applied in real space on slabs. Structures were converged on r²SCAN+rVV10's own forces, to 0.03 eV/Å unless a doubt says otherwise, by our optimiser, in which a learned potential only chooses the next point. A few later relaxations took BFGS steps instead. Each energy is then a single point from a fresh start, with its total moment held at a whole number. Where a closed shell on a slab had orbitals that polarise easily, or a narrow gap, a start with opposed moments was tried too, and a triplet if that won, if the gap was narrow or, in r²SCAN+rVV10, if one atom had filled and empty levels close together. A molecule with a small gap was tried at other total moments. Other methods began from r²SCAN+rVV10's moments, and on a slab kept an open shell's total. The lowest state is given, and that search can miss a lower one. The values in HSE06-D3(BJ), rev-vdW-DF2 and RPBE are such single points on r²SCAN+rVV10's structures, and not those methods' own minima or saddles. RPBE has no dispersion term, so can put a state that dispersion binds, as it does a large adsorbed molecule, far too high. Short launches in RPBE start each run, seed its spins, and print the charges of r²SCAN+rVV10's orbitals, which they then hold still. Their energies and forces, of which VASP can warn, aren't used. HSE06's exact exchange is on VASP's coarser grid (PRECFOCK = Fast), which by an estimate puts about 1% of such cases off by 0.02 to 0.05 eV, or over 10% of a small value.", "search": "Paths were searched with the potential PET-MAD (PET-MAD-S 1.6, learned from r²SCAN without spin), with D3(BJ) added. From 3 choices of reacting atoms it relaxed 112 poses with the bonds half made, tried to climb from 16 of them to saddles, and drove the bonds from 10 other starts, and found 10 paths, repeats included. 3 of the lowest paths were then tried in DFT. The record gives one that runs downhill from the gas if there is one, and otherwise the lowest, preferring those without side reactions. Each saddle has a negative curvature in DFT, and was followed down on both sides. A lower path, or another reaction altogether, may exist. Any barrier between the gas and the path's start wasn't searched for in DFT. Beside those counts, a second search from 33 new starts, with another learned potential, offered DFT two further paths. The path that is given came from it. The lowest product was also sought by a second search, from new starts.", "clusters": "A value “on a cluster” is the slab's in HSE06-D3(BJ), plus the named method's less HSE06-D3(BJ)'s on CH19FSi7, which is cut from each structure around the reacting atoms, with H on its 13 cut bonds. A gas is its own cluster. Those runs are PySCF's, all-electron and scalar-relativistic (X2C), with density fitting and no counterpoise correction. The functionals are in x2c-TZVPPall with added diffuse functions, and the VV10 and rVV10 terms are evaluated on densities that were converged without them. CCSD(T) is on restricted Hartree–Fock orbitals in x2c-TZVPPall, with a frozen core, and without the empty natural orbitals that MP2 and HSE06 hardly fill. MP2 adds those orbitals and the step to x2c-QZVPPall with diffuse functions, without extrapolating. Whatever the cluster leaves out, such as most of a molecule's binding by dispersion, stays the hybrid's. As a test of the cut, the change from r²SCAN+rVV10 to HSE06-D3(BJ) in the barrier differs by 0.00 eV between cluster and slab, or 0% of that value. In six steps of deposition, ωB97M-V's values on a cluster lay a mean 0.07 eV (6%) from its values on the whole slab in our DFT code, mostly binding more, and 0.19 eV (25%) for one adsorption.", "zero_point_terms": "They are harmonic, from the vibrations of 15 atoms at and around the reacting bonds, with all the others held. DFT's are from central differences of 0.03 Å, which soften the turning of an X–H, so that a free H₂'s or HF's reads up to about 200i cm⁻¹. "}, "known_errors": ["Where 17 saddles from the same search were set against experiments, mostly for small molecules on silicon and metals, r²SCAN+rVV10's energy from the gas was off by 0.38 eV on average (70% of their mean size), and too low in 16. Against seven measured activation energies of eliminations from silanes, halodisilanes and germanes in the gas, r²SCAN+rVV10 with zero-point terms was off by 0.18 eV on average (8%), and missed our mark on the changes between like reactions (0.28 eV off, or about 100% of their mean size). On those molecules ωB97M-V (7%) and CCSD(T) (5%) met our marks. The highest step of one atom's removal didn't predict the measured activation energies of eight whole etches of Si and SiO₂, and missed our mark. Three of those, all by halogens or their atoms, had a stage for which no path to a stable product was found, and the other five were off by 0.8 eV on average (about 80%). These checks, and any counts of repeated searches, are from calculations in our DFT code, another code. The quickest 26 of 28 steps that were searched afresh in both codes had the same sort of outcome, though in one a search found only a part of the path. Their r²SCAN+rVV10 barriers and other energies differed by a mean 0.018 eV (under 2%), and by at most 0.05 eV but for two reaction energies (0.13 and 0.28 eV), whose searches probably found different products. The other 2 weren't compared.", "In a random 44 steps with a whole barrier, a harder search from another seed moved that by a mean 0.04 eV (3%), and lowered no highest saddle by over 0.05 eV, but in two it found only a barrier 0.3 or 0.5 eV (5 or 48%) higher. Of eight with a partial or stray path, it lowered one by 1.05 eV (75% of those barriers' mean). Of 11 with no barrier, it gave a saddle in one. ", "Energies are electronic ones, extrapolated to no smearing, with no zero-point, thermal or entropy terms and no spin–orbit coupling. They hold for this slab and coverage, and the slab's size wasn't varied for this case."], "doubts": ["Some of these results are doubtful; see the notes after them."], "reacting_bonds": {"mechanism_searched": "The reacting Si atom gains F, and the Si atom from which it parts gains H.", "site_and_mechanism": "directly", "bonds_to_form": ["Si46–F76", "Si43–H77"], "bonds_to_break": ["F76–H77", "Si46–Si43"]}, "outcome": "One saddle was found on the path.", "values": [{"quantity": "barrier", "definition": "The energy of the saddle less that of the path's start.", "eV": {"r²SCAN+rVV10": 1.97, "CCSD(T) on a cluster": 2.36, "HSE06-D3(BJ)": 2.23, "rev-vdW-DF2": 1.88, "RPBE": 2.19, "ωB97M-V on a cluster": 2.19}, "agreement": "The slab's 3 methods with dispersion span 0.35 eV, or 18% of r²SCAN+rVV10's value.", "zero_point_term_to_add_eV": {"r²SCAN+rVV10": -0.1}}, {"quantity": "saddle's energy from the gas", "definition": "The energy of the saddle less that of the reactants apart. It's negative where the saddle lies below the gas's level.", "eV": {"r²SCAN+rVV10": 1.8, "CCSD(T) on a cluster": 2.24, "HSE06-D3(BJ)": 2.07, "rev-vdW-DF2": 1.72, "RPBE": 2.17, "ωB97M-V on a cluster": 2.06}, "agreement": "The slab's 3 methods with dispersion agree on the sign, and span 0.35 eV, or 19% of r²SCAN+rVV10's value. RPBE, without dispersion, has the same sign as r²SCAN+rVV10.", "zero_point_term_to_add_eV": {"r²SCAN+rVV10": -0.07}}, {"quantity": "reverse barrier", "definition": "The energy of the saddle less that of the path's end.", "eV": {"r²SCAN+rVV10": 2.01, "CCSD(T) on a cluster": 2.33, "HSE06-D3(BJ)": 2.06, "rev-vdW-DF2": 1.83, "RPBE": 1.84, "ωB97M-V on a cluster": 2.29}, "agreement": "The slab's 3 methods with dispersion span 0.23 eV, or 11% of r²SCAN+rVV10's value.", "zero_point_term_to_add_eV": {"r²SCAN+rVV10": -0.11}}, {"quantity": "adsorption energy", "definition": "The energy of the path's start less that of the reactants apart. It's negative where the gas binds, before it reacts. Only places near the reacting sites were searched.", "eV": {"r²SCAN+rVV10": -0.17, "CCSD(T) on a cluster": -0.11, "HSE06-D3(BJ)": -0.16, "rev-vdW-DF2": -0.16, "RPBE": -0.02, "ωB97M-V on a cluster": -0.13}, "agreement": "The slab's 3 methods with dispersion agree on the sign, and span 0.01 eV, or 6% of r²SCAN+rVV10's value.", "zero_point_term_to_add_eV": {"r²SCAN+rVV10": 0.03}}, {"quantity": "reaction energy", "definition": "The energy of the path's end less that of the reactants apart. It's negative where the step releases energy. The product is the minimum in which this path ends, and may not be the lowest.", "eV": {"r²SCAN+rVV10": -0.21, "CCSD(T) on a cluster": -0.09, "HSE06-D3(BJ)": 0.01, "rev-vdW-DF2": -0.11, "RPBE": 0.33, "ωB97M-V on a cluster": -0.23}, "agreement": "The slab's 3 methods with dispersion lie on both sides of zero, and span 0.22 eV, or 105% of r²SCAN+rVV10's value. RPBE, without dispersion, has the opposite sign to r²SCAN+rVV10.", "zero_point_term_to_add_eV": {"r²SCAN+rVV10": 0.04}}, {"quantity": "reaction energy to the lowest product found", "definition": "The same equation's energy, to the lowest product found, which was built from another form of it by exchanging the places of unlike groups on one or two atoms, and relaxed by DFT. No path to that product was calculated. This case's series take this value. Its route or site: directly. In it Si43 is bonded to H77, Si28, Si47 and Si52; Si46 is bonded to F76, C72, Si37 and Si45; F76 is bonded to Si46; H77 is bonded to Si43.", "eV": {"r²SCAN+rVV10": -0.31, "HSE06-D3(BJ)": -0.1, "rev-vdW-DF2": -0.21, "RPBE": 0.25}, "agreement": "The slab's 3 methods with dispersion agree on the sign, and span 0.21 eV, or 68% of r²SCAN+rVV10's value. RPBE, without dispersion, has the opposite sign to r²SCAN+rVV10."}], "rate_constants": {"about": "log₁₀ of rates in s⁻¹ over one saddle at one site, by harmonic transition-state theory. Each takes its method's energies, and r²SCAN+rVV10's quantum vibrations of the atoms that the zero-point terms cover, with those under 50 cm⁻¹ raised to that. The spread is that of the methods with dispersion. It isn't the whole error, since tunnelling, other paths, anharmonic motion and the other atoms' entropy are left out. None is given where a barrier is too low for the theory, or from a molecule that the method binds by under 3kT. They haven't been checked against measurements, and aren't rates of growth or etching.", "tables": [{"of": "From the gas over the saddle. It's for a free site and an ideal gas at 1 Torr, and holds while adsorbed molecules mostly desorb again. None is given where they would mostly fill the site.", "rates": [{"celsius": 25, "log10_per_second": {"r²SCAN+rVV10": -26.2, "CCSD(T) on a cluster": -33.7, "HSE06-D3(BJ)": -30.8, "rev-vdW-DF2": -24.9, "RPBE": -32.5, "ωB97M-V on a cluster": -30.6}, "spread_in_decades": 8.8}, {"celsius": 250, "log10_per_second": {"r²SCAN+rVV10": -13.7, "CCSD(T) on a cluster": -18.0, "HSE06-D3(BJ)": -16.3, "rev-vdW-DF2": -12.9, "RPBE": -17.3, "ωB97M-V on a cluster": -16.2}, "spread_in_decades": 5.1}, {"celsius": 600, "log10_per_second": {"r²SCAN+rVV10": -6.9, "CCSD(T) on a cluster": -9.5, "HSE06-D3(BJ)": -8.5, "rev-vdW-DF2": -6.5, "RPBE": -9.1, "ωB97M-V on a cluster": -8.4}, "spread_in_decades": 3.0}]}, {"of": "From the path's start over the saddle. The molecule can desorb instead, so this doesn't rank gases by how readily they react.", "rates": [{"celsius": 25, "log10_per_second": {"r²SCAN+rVV10": -20.2, "CCSD(T) on a cluster": -26.7, "HSE06-D3(BJ)": -24.6, "rev-vdW-DF2": -18.7, "RPBE": null, "ωB97M-V on a cluster": -23.9}, "spread_in_decades": 8.0}, {"celsius": 250, "log10_per_second": {"r²SCAN+rVV10": -6.7, "CCSD(T) on a cluster": null, "HSE06-D3(BJ)": null, "rev-vdW-DF2": null, "RPBE": null, "ωB97M-V on a cluster": null}}]}, {"of": "Backwards from the path's end over the saddle.", "rates": [{"celsius": 25, "log10_per_second": {"r²SCAN+rVV10": -19.3, "CCSD(T) on a cluster": -24.8, "HSE06-D3(BJ)": -20.3, "rev-vdW-DF2": -16.4, "RPBE": -16.5, "ωB97M-V on a cluster": -24.2}, "spread_in_decades": 8.4}, {"celsius": 250, "log10_per_second": {"r²SCAN+rVV10": -5.3, "CCSD(T) on a cluster": -8.4, "HSE06-D3(BJ)": -5.8, "rev-vdW-DF2": -3.6, "RPBE": -3.6, "ωB97M-V on a cluster": -8.0}, "spread_in_decades": 4.8}, {"celsius": 600, "log10_per_second": {"r²SCAN+rVV10": 2.3, "CCSD(T) on a cluster": 0.4, "HSE06-D3(BJ)": 2.0, "rev-vdW-DF2": 3.3, "RPBE": 3.3, "ωB97M-V on a cluster": 0.6}, "spread_in_decades": 2.9}]}]}, "states": {"about": "All of these are r²SCAN+rVV10's, unless a key names another method. An atom's number is its place in the cell, and a bonded neighbour is any atom within about 1.3 times the sum of the covalent radii, which at a saddle can be a mere contact. Energies count from the surface before the step, with any arriving gas far away. An imaginary wavenumber is from DFT's curvature along a direction that the optimiser's model gave, so its size is roughly a lower limit. Stiff vibrations are the harmonic ones above 1300 cm⁻¹, of the atoms around the reacting bonds alone. A slab's gap and edges are those of the whole thin slab at its k-points, surface states and underside included, so they aren't the material's own. Those points omit Γ, so they can overstate even the slab's gap, and serve only to compare states. Where a molecule has no bound empty level, its LUMO is a state of its box. The dipole is the whole cell's, and is positive where its positive end is on top. Bader's charges are left out where their basins were doubtful, and on a slab with covalent bonds between like atoms, where their signs can mislead. Hirshfeld's are on another scale, and are usually several times smaller. ", "in_order": [{"state": "the surface before the step", "is": "a minimum", "lengths_Å": {"Si46–Si43": 2.35}, "stiff_vibrations_per_cm": [1434, 1436, 2137, 2141, 3013, 3099, 3101], "bonded_neighbours_Å": {"Si43": "Si47 2.35, Si46 2.35, Si28 2.35, Si52 2.35", "Si46": "C72 1.89, Si43 2.35, Si45 2.35, Si37 2.35"}, "hirshfeld_charges_e": {"Si43": 0.0, "Si46": 0.11}, "gap_eV": {"r²SCAN+rVV10": 1.43, "HSE06-D3(BJ)": 1.85}, "band_edges_from_the_vacuum_eV": {"r²SCAN+rVV10": {"highest_filled": -4.89, "lowest_empty": -3.47}, "HSE06-D3(BJ)": {"highest_filled": -5.12, "lowest_empty": -3.27}}, "dipole_e_Å": 0.1}, {"state": "the arriving gas", "is": "a molecule of HF", "lengths_Å": {"F76–H77": 0.92}, "stiff_vibrations_per_cm": [4055], "bonded_neighbours_Å": {"F76": "H77 0.92", "H77": "F76 0.92"}, "hirshfeld_charges_e": {"F76": -0.22, "H77": 0.22}, "homo_lumo_gap_eV": {"r²SCAN+rVV10": 9.72, "HSE06-D3(BJ)": 10.73}}, {"state": "the path's start", "is": "a minimum", "energy_eV": -0.17, "lengths_Å": {"Si46–F76": 4.68, "Si43–H77": 4.26, "F76–H77": 0.93, "Si46–Si43": 2.35}, "stiff_vibrations_per_cm": [1434, 1437, 2070, 2143, 3012, 3098, 3102, 3775], "bonded_neighbours_Å": {"Si43": "Si52 2.35, Si47 2.35, Si46 2.35, Si28 2.35", "Si46": "C72 1.88, Si45 2.35, Si37 2.35, Si43 2.35", "F76": "H77 0.93", "H77": "F76 0.93"}, "hirshfeld_charges_e": {"Si43": 0.0, "Si46": 0.11, "F76": -0.2, "H77": 0.15}, "gap_eV": {"r²SCAN+rVV10": 1.43, "HSE06-D3(BJ)": 1.85}, "dipole_e_Å": -0.16}, {"state": "the saddle", "is": "a saddle", "energy_eV": 1.8, "lengths_Å": {"Si46–F76": 2.09, "Si43–H77": 1.66, "F76–H77": 1.38, "Si46–Si43": 2.72}, "angles_deg": {"H77–F76–Si46": 56, "Si43–Si46–F76": 77, "F76–H77–Si43": 170, "Si46–Si43–H77": 38}, "imaginary_wavenumber_per_cm": 737, "stiff_vibrations_per_cm": [1419, 1425, 1432, 2152, 2179, 3029, 3108, 3137], "bonded_neighbours_Å": {"Si43": "H77 1.66, Si47 2.33, Si28 2.36, Si52 2.38, Si46 2.72", "Si46": "H77 1.74, C72 1.88, F76 2.09, Si45 2.35, Si37 2.40, Si43 2.72", "F76": "Si46 2.09", "H77": "Si43 1.66, Si46 1.74"}, "hirshfeld_charges_e": {"Si43": 0.05, "Si46": 0.2, "F76": -0.2, "H77": -0.01}, "gap_eV": {"r²SCAN+rVV10": 1.41, "HSE06-D3(BJ)": 1.84}, "dipole_e_Å": -0.06}, {"state": "the path's end", "is": "a minimum", "energy_eV": -0.21, "lengths_Å": {"Si46–F76": 1.63, "Si43–H77": 1.49, "F76–H77": 2.3, "Si46–Si43": 3.38}, "stiff_vibrations_per_cm": [1430, 1431, 2114, 2160, 2163, 3014, 3088, 3152], "bonded_neighbours_Å": {"Si43": "H77 1.49, Si28 2.30, Si47 2.33, Si52 2.33", "Si46": "F76 1.63, C72 1.88, Si45 2.38, Si37 2.38", "F76": "Si46 1.63", "H77": "Si43 1.49"}, "hirshfeld_charges_e": {"Si43": 0.05, "Si46": 0.27, "F76": -0.17, "H77": -0.09}, "gap_eV": {"r²SCAN+rVV10": 1.41, "HSE06-D3(BJ)": 1.84}, "dipole_e_Å": 0.04}]}, "structures": {"about": "Positions in Å of the reacting groups and the atoms that hold them, with the vacuum along +z. The minima and saddles are r²SCAN+rVV10's. The slab is periodic in its plane, so two bonded atoms may be printed a cell apart.", "the path's start": "Si28 1.93 5.55 11.41; Si37 5.75 5.54 13.76; Si43 1.95 5.54 13.77; Si45 3.85 2.23 13.76; Si46 3.85 4.43 14.58; Si47 1.92 7.77 14.53; Si52 0.00 4.45 14.48; C72 3.87 4.42 16.46; F76 0.79 2.85 17.75; H77 0.41 3.40 17.10", "the saddle": "Si28 1.95 5.52 11.42; Si37 5.65 5.54 13.73; Si43 1.85 5.61 13.78; Si45 3.87 2.19 13.81; Si46 3.96 4.28 14.87; Si47 1.93 7.81 14.56; Si52 -0.11 4.49 14.51; C72 4.57 4.61 16.62; F76 2.33 3.56 15.95; H77 2.24 4.49 14.94", "the path's end": "Si28 1.85 5.59 11.28; Si37 5.83 5.49 13.89; Si43 1.87 5.58 13.58; Si45 3.93 2.19 13.89; Si46 4.43 4.10 15.22; Si47 1.98 7.71 14.49; Si52 0.07 4.41 14.49; C72 5.33 3.59 16.78; F76 3.17 4.82 15.95; H77 3.16 4.84 13.65"}, "notes_on_the_results": {"doubts": ["Another proposed path, which might be lower, came to nothing in DFT. A fragment took another site first."]}, "run_times": ["relaxations with the learned potential PET-MAD and D3(BJ) (75 atoms): 59 s on 8 vCPUs (AMD EPYC).", "search for the step's paths with the learned potential PET-MAD and D3(BJ) (77 atoms): 1,211 s on 16 vCPUs (AMD EPYC).", "starts for a second search with the learned potential PET-MAD and D3(BJ) (77 atoms): 330 s on 8 vCPUs (Intel Xeon).", "searches for saddles and their ends with a learned potential, and not DFT (77 atoms): 18 s on one shared H100.", "single points on a second search's paths with the learned potential PET-MAD and D3(BJ) (77 atoms): 43 s on 4 vCPUs (Intel Xeon).", "search for the lowest product with the learned potential PET-MAD and D3(BJ) (77 atoms): 203 s on 16 vCPUs (AMD EPYC).", "first guesses at the step's saddles with the learned potential PET-MAD and D3(BJ) (77 atoms): 243 s on 16 vCPUs (AMD EPYC).", "relaxations with a learned potential, and not DFT (77 atoms): 35 s on one shared H100.", "checks of the proposed structures with the learned potential PET-MAD and D3(BJ) (77 atoms): 27 s on 8 vCPUs (AMD EPYC).", "single points of a molecule or a capped cluster in HSE06-D3(BJ), ωB97M-V, r²SCAN+rVV10, in a triple-zeta basis, in PySCF, 5 runs (2 to 28 atoms): 10 to 312 s each on 8 vCPUs (AMD EPYC).", "CCSD(T) of a molecule or a capped cluster in a triple-zeta basis, with MP2 in a quadruple-zeta one, in PySCF, 4 runs (26 to 28 atoms): 926 to 1,507 s each on 16 vCPUs (AMD EPYC, Intel Xeon).", "CCSD(T) of a molecule or a capped cluster in a triple-zeta basis, with MP2 in a quadruple-zeta one, in PySCF (2 atoms): 10 s on 8 vCPUs (AMD EPYC)."]}